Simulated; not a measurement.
{"formula": "Ti4Ni3Pd2", "space_group": "C2/m", "property": "magnetic moments under pressure", "method": {"name": "r²SCAN, from cells of slightly less and more volume with the shape and atoms relaxed, at 0 K", "program": "dft", "known_error": "In our tests of r²SCAN on three strongly magnetic metals, the net moment's fall with pressure was within 12% of the measured one in two of them, but three times too small in YFe₂, and in 29 crystals whose d ln m/d ln V was 1 or more, another meta-GGA found no magnetic order in half, and typically differed by a factor of two in the rest."}, "notes": ["The remaining notes are on the crystal's structure and ground state.", "r²SCAN can give a metal moments that are too large, or that the real one lacks, and can choose the wrong order."], "caution": "The crystal's structure or ground state is in some doubt; see the notes after the results.", "values": {"log_moment_slope_with_log_volume": 0.68, "hydrostatic_bulk_modulus_GPa": 169}, "structure": {"cell": {"a": 8.42, "b": 3.809, "c": 8.146, "beta": 107.18}, "sites": [["Ti", "4i", 0.0305, 0, 0.3459], ["Ti", "4i", 0.3393, 0, 0.1094], ["Ni", "2a", 0, 0, 0], ["Ni", "4i", 0.3437, 0, 0.4458], ["Pd", "4i", 0.3205, 0, 0.7724]], "relaxed_in": "r²SCAN", "starting_structure": "a calculated one from the Alexandria database"}, "ground_state": {"method": "r²SCAN", "program": "dft", "energy_above_hull_meV_per_atom": 93, "magnetic_order": "ferromagnetic", "kind_of_order_is_decided_in_this_method": false}, "notes_on_the_results": {"notes": ["With 2% less and more volume (steps of 0.02 in ln V), and the shape and atoms relaxed, in the same magnetic order, the pressure changes by +3.53 and −3.23 GPa, which is a bulk modulus of 169 GPa. Each 1% of volume changes a by 0.29%, b by 0.36% and c by 0.31%, and the angles too.", "The integral of the spin density's size, which is 0.30 μB per atom, changes by −1.31% when squeezed and by +1.42% when stretched, so d ln m/d ln V is 0.68. The net moment changes by −0.022 and +0.021 μB per formula unit.", "The remaining notes are on the crystal's structure and ground state.", "The magnetic order is undecided, since the lowest states are too close to rank with confidence."]}, "run_times": {"this_property": ["r²SCAN relaxation in a fixed cell, 7 runs (9 atoms, 768 k-points, spin-polarised): from 33 s (1 step) to 1.7 min (4 steps) on 16 vCPUs (Intel Xeon), summing to 8.5 min."]}}